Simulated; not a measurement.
{"formula": "Ca2PtRhO6", "space_group": "C2/m", "property": "electronic permittivity and Born charges", "method": {"name": "HSE06 perturbation theory, with the ions held, on the structure from r²SCAN, in its magnetic order", "program": "dft", "known_error": "In our tests of HSE06 on 15 magnetic insulators, beside four in which it gave no value or didn't finish, the electronic permittivity was typically 6% from the measured one, and no crystal's mean error was much over 10%, except in two compounds of Eu, whose values were 20 and 51% too high, but no tested crystal had a moment on a 4d or 5d metal."}, "notes": ["The indices and the reflectance, at normal incidence, hold well below the gap and above the vibrations, and the polarisability is by Clausius and Mossotti's relation. A single permittivity is a mean over directions, and the single index and the reflectance follow from the mean electronic permittivity. The principal indices are listed lowest first, and the birefringence is their spread.", "Tensors have x along a and y in the plane of a and b, and a Born tensor is that of the atom at its site's listed position, with a row for each direction of the field. An element's sites are numbered in the structure's order.", "The structure's stability wasn't tested in HSE06.", "The values leave out spin–orbit coupling.", "The remaining notes are on the crystal's structure and ground state.", "The magnetic orders were compared without spin–orbit coupling, which is strong on Rh, and can change which is lowest.", "r²SCAN can choose the wrong magnetic order, or give one to a crystal that really has none."], "caution": "Some of these results are doubtful; see the notes after them.", "structure": {"cell": {"a": 9.874, "b": 3.126, "c": 7.289, "beta": 90.42}, "sites": [["Ca", "4i", 0.2489, 0, 0.2572], ["Pt", "2a", 0, 0, 0], ["Rh", "2c", 0, 0, 0.5], ["O", "4i", 0.0776, 0, 0.7475], ["O", "4i", 0.3703, 0, 0.9554], ["O", "4i", 0.3727, 0, 0.5513]], "relaxed_in": "r²SCAN", "starting_structure": "a calculated one, made by putting other elements into a structure from the Materials Project or the Crystallography Open Database and relaxing it with the learned potential PET-OMat"}, "values": {"electronic_permittivity": 6.68, "refractive_index": 2.58, "principal_refractive_indices": [2.138, 2.661, 2.897], "birefringence": 0.759, "reflectance_below_the_gap": 0.195, "electronic_polarisability_Å3_per_formula_unit": 17.6, "electronic_permittivity_tensor": [[4.6, 0, 0.36], [0, 7.08, 0], [0.36, 0, 8.36]], "born_charges_e": [{"site": "Ca", "mean": 2.7, "tensor": [[3.4, 0, -0.01], [0, 2.36, 0], [0.41, 0, 2.33]]}, {"site": "Pt", "mean": 3.23, "tensor": [[1.39, 0, -0.36], [0, 4.73, 0], [-1.3, 0, 3.58]]}, {"site": "Rh", "mean": 4.41, "tensor": [[2.02, 0, 0.92], [0, 5.81, 0], [2.65, 0, 5.4]]}, {"site": "O1", "mean": -2.23, "tensor": [[-1.31, 0, -0.2], [0, -1.11, 0], [-0.98, 0, -4.26]]}, {"site": "O2", "mean": -2.0, "tensor": [[-1.73, 0, -0.3], [0, -3.11, 0], [-0.35, 0, -1.16]]}, {"site": "O3", "mean": -2.29, "tensor": [[-2.06, 0, 0.23], [0, -3.41, 0], [0.25, 0, -1.41]]}]}, "ground_state": {"method": "r²SCAN", "program": "dft", "energy_above_hull_meV_per_atom": 0, "magnetic_order": "antiferromagnetic"}, "notes_on_the_results": {"notes": ["Where the gap without exact exchange is narrow or closed, as it is here, HSE06's electronic permittivity can be far off.", "The remaining notes are on the crystal's structure and ground state.", "Without a U, the gap in r²SCAN of a compound with moments on an open d shell can be several times too narrow."]}, "run_times": {"this_property": ["HSE06 single point (20 atoms, 40 k-points, spin-polarised): 40 s on 16 vCPUs (AMD EPYC).", "HSE06 DFPT permittivity and Born charges with their ground state (20 atoms, 40 k-points, further k-points of its own for the field's response, spin-polarised): 10 min on 32 vCPUs (AMD EPYC).", "Together these used 5.8 vCPU-hours."]}}